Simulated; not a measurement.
{"formula": "CaZr(AsO4)2", "space_group": "I-4m2", "property": "quasiparticle band gap", "method": {"name": "G₀W₀ from r²SCAN, without phonons or spin–orbit coupling, but for the values that name the coupling", "program": "dft", "known_error": "In our tests on 47 oxides of early transition metals, G₀W₀ from r²SCAN was nearly always too wide: by 0.3 eV on average against ten band gaps, and by 1.2 against 37 edges of absorption. With Ti, V or Cr that is probably partly because our basis is incomplete."}, "notes": ["For the gap with spin–orbit coupling, each band edge is moved as the coupling moves it in r²SCAN.", "Excitons absorb light below this gap: by some tens of meV in a covalent semiconductor, by up to several tenths of an eV in an oxide, and by 1 to 4 eV where molecular ions or separate groups, such as NO₂⁻ or VO₄³⁻, hold them.", "The DFT code gives the quasiparticle levels, and our own scripts extrapolate them in plane waves and k-points and interpolate them onto a denser mesh of k-points.", "Coordinates of k are in the reciprocal axes of the conventional cell."], "caution": "Some of these results are doubtful; see the notes after them.", "structure": {"cell": {"a": 6.945, "c": 6.153}, "sites": [["Ca", "2a", 0, 0, 0], ["Zr", "2c", 0, 0.5, 0.25], ["As", "2b", 0, 0, 0.5], ["As", "2d", 0, 0.5, 0.75], ["O", "8i", 0.1916, 0, 0.6693], ["O", "8i", 0.3234, 0, 0.0622]], "relaxed_in": "r²SCAN", "starting_structure": "a calculated one, made by putting other elements into a structure from the Materials Project or the Crystallography Open Database and relaxing it with the learned potential PET-OMat"}, "values": {"band_gap_eV": 6.67, "gap_type": "direct, or nearly so", "valence_top_at": "Γ", "conduction_bottom_at": "Γ", "least_direct_gap_eV": 6.67, "numerical_error_eV": 0.07, "quasiparticle_weight_at_valence_top": 0.77, "quasiparticle_weight_at_conduction_bottom": 0.82, "gap_between_the_same_states_in_r²SCAN_eV": 4.51, "gap_between_the_same_states_with_bare_exchange_eV": 15.2, "band_gap_with_spin_orbit_eV": 6.67, "least_direct_gap_with_spin_orbit_eV": 6.67}, "ground_state": {"method": "r²SCAN", "program": "dft", "energy_above_hull_meV_per_atom": 9, "band_gap_eV": 4.49, "magnetic_order": "none"}, "notes_on_the_results": {"notes": ["Other k-points, in another valley or along a flat band, lie so near an edge in energy that whether the gap is direct is too close to tell. Taken at face value, the valence band is about as high at a point near k = (0, 0, 0.25) as at Γ.", "In r²SCAN the conduction-band bottom lies elsewhere, at a point near k = (0, 0, 0.67). G₀W₀ puts the band there 0.15 eV above its own bottom.", "On 64 k-points, with the screening and the empty bands cut off at 100 eV, G₀W₀'s gap is an unconverged 6.46 eV. Extrapolating the mesh, from 32 and 64 points, changes that by 0.00 eV. Extrapolating the basis, by runs with harder PAW files and cutoffs of up to 260 eV on a coarser mesh, and by a remainder that is fitted to higher cutoffs in small cells, changes it by +0.21 eV. The numerical error is about ±0.07 eV, mostly from the basis.", "Spin–orbit coupling changes r²SCAN's gap by under 0.02 eV."]}, "run_times": {"this_property": ["G₀W₀@r²SCAN quasiparticle energies with their ground state, 6 runs (12 atoms): from 6 s (4 k-points, 387 bands, 100 eV screening cutoff) to 77 s (4 k-points, 1,463 bands, 260 eV screening cutoff) on 4 vCPUs (Intel Xeon), summing to 3.2 min.", "r²SCAN single point with band energies, 2 runs (12 atoms, 4×4×4 k-mesh): 7 s (bands at 10 k-points) and 7 s (bands at 4 k-points) on 4 vCPUs (Intel Xeon).", "r²SCAN+SOC single point with band energies (12 atoms, 4×4×4 k-mesh, with a search for the band edges over many further k-points): 11 s on 16 vCPUs (Intel Xeon).", "Together these used 17 vCPU-minutes."]}}